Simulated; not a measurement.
{"formula": "MgNi2Sb", "space_group": "Fm-3m", "property": "phonon-limited electrical resistivity", "method": {"name": "Harmonic phonons and their coupling to the electrons by linear response in r²SCAN, without spin–orbit coupling, and then the Boltzmann equation, whose result our own script scales to the converged plasma energy", "program": "dft", "known_error": "In our tests it gave 0.35 to 1.6 times the measured resistivities of 37 compounds, and typically 0.85 times."}, "notes": ["The mesh of phonons stands for a supercell 13 Å wide. The electrons' smearing of 0.4 eV, with which the phonons were calculated, can hide a weak charge-density wave. For the sums over the Fermi surface, the phonons and their coupling were interpolated onto a much denser mesh.", "The wire is a square one along an edge of the cubic cell, whose walls scatter every electron diffusely. Wires in other directions may differ: in our two tests on cubic metals, they gave up to 7% more in NiAl, and about twice as much in ReO₃.", "In our tests on 20 superconductors, λ in r²SCAN was typically 1.5 times the value inferred from experiment."], "caution": "Some of these results are doubtful; see the notes after them.", "values": {"resistivity_300K_microohm_cm": 19, "resistivity_rise_300K_percent_per_K": 0.34, "resistivity_77K_microohm_cm": 4.1, "resistivity_of_8nm_wire_along_best_of_three_axes_300K_microohm_cm": 37, "current_weighted_mean_free_path_300K_nm": 7.3, "drude_lifetime_300K_fs": 7.7, "electronic_thermal_conductivity_by_wiedemann_franz_300K_W_per_m_K": 38, "plasma_energy_eV": 5.7, "root_mean_square_fermi_speed_1e6_m_per_s": 0.67, "states_of_both_spins_at_fermi_level_per_eV_per_atom": 0.4, "electron_phonon_coupling_lambda": 0.57, "transport_electron_phonon_coupling": 0.65, "phonon_energy_below_which_half_of_the_transport_coupling_lies_meV": 8.7, "phonon_energy_below_which_half_of_the_resistivity_at_77K_lies_meV": 8.2}, "structure": {"cell": {"a": 6.111}, "sites": [["Mg", "4a", 0, 0, 0], ["Ni", "8c", 0.25, 0.25, 0.25], ["Sb", "4b", 0.5, 0.5, 0.5]], "relaxed_in": "r²SCAN", "starting_structure": "a measured one from the Crystallography Open Database"}, "ground_state": {"method": "r²SCAN", "program": "dft", "energy_above_hull_meV_per_atom": 127, "magnetic_order": "none"}, "notes_on_the_results": {"notes": ["In μΩ cm, the resistivity is 1207 times the transport coupling, λ_tr, over the square of the plasma energy in eV, times 0.98 for how fully 300 K excites the phonons, and times 0.82 for the rest: the current favours the states that scatter least, and the bands change within kT of the Fermi level. The rise with temperature and the value at 77 K are by Ziman's formula, which at 77 K lay 10 to 80% above the full Boltzmann equation in our tests.", "The mean free path isn't scaled to the converged plasma energy, and its convergence with the mesh for the Fermi surface wasn't checked. With an eighth of the points on the mesh for the Fermi surface, the resistivity comes out 4% lower, and the wire's differs by 1%. The full mesh's density of states is within 3% of the converged one. The phonons' own mesh wasn't refined. The phonons were calculated directly at none of the wavevectors that would double the primitive cell, so an instability there could be missed.", "The remaining notes are on the crystal's structure and ground state.", "Learned potentials relaxed some other structures of this formula and put them higher, and DFT didn't calculate them, so one may still be lower."]}, "run_times": {"this_property": ["r²SCAN single point (4 atoms, 6×6×6 k-mesh): 4 s on 4 vCPUs (AMD EPYC).", "r²SCAN relaxation, 2 runs (4 atoms, 4 steps): 6 s (9×9×9 k-mesh) and 14 s (15×15×15 k-mesh) on 4 vCPUs (AMD EPYC).", "r²SCAN DFPT electron–phonon coupling with its ground state, Boltzmann resistivity and Eliashberg equations (4 atoms, 9×9×9 k-mesh, 3×3×3 q-mesh, 22×22×22 fine k- and q-mesh): 5.9 min on 16 vCPUs (AMD EPYC).", "Together these used 96 vCPU-minutes."]}}